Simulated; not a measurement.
{"formula": "Rb2SrPaTe4", "space_group": "P2/m", "property": "refractive index and optical absorption", "method": {"name": "r²SCAN+rVV10 by independent particles, moved to HSE06's gap, without excitons, local fields, phonons or spin–orbit coupling", "program": "dft", "known_error": "We have no test on magnets, and in our tests on 54 other crystals with direct gaps over 1.2 eV, it missed the refractive index measured below the gap by 3% on average."}, "notes": ["Spin–orbit coupling, which is left out, splits a partly filled f shell, and may change the gap and this spectrum markedly.", "The onsets share the error of HSE06's gap. We have no test on such magnets, and in our tests on four magnetic dioxides of actinides HSE06 missed the measured gap by 0.3 eV on average.", "The remaining notes are on the crystal's structure and ground state.", "Few compounds of Pa have been made, so a missing competing phase is likelier than usual.", "A partly filled 5f shell has several states in r²SCAN, and a calculation can end in one that is up to 0.1 eV per atom above the lowest, with another gap and another ranking of the magnetic orders.", "With moments on an open 5f shell, the gap in r²SCAN+rVV10 was typically one to two thirds of HSE06's in our tests, both without spin–orbit coupling, which may narrow them.", "With spin–orbit coupling a gap in r²SCAN+rVV10 is usually too narrow, so it needn't be nearer the real one than the gap without.", "r²SCAN+rVV10 can choose the wrong magnetic order, or give one to a crystal that really has none."], "caution": "Some of these results are doubtful; see the notes after them.", "values": {"refractive_index_at_long_wavelengths": 2.24, "electronic_permittivity": 5.0, "refractive_index_at_589_nm": 2.39, "refractive_index_at_589_nm_by_polarisation": {"at 37° from c": 2.27, "along b": 2.43, "at 20° from a": 2.47}, "birefringence_at_long_wavelengths": 0.122, "birefringence_at_589_nm": 0.197, "abbe_number": null, "onset_of_direct_absorption_at_1_per_μm_eV": 3.17, "onset_above_band_gap_eV": 1.1, "onset_of_direct_absorption_at_10_per_μm_eV": 3.69, "direct_absorption_at_589_nm_per_μm": 0.18, "efficiency_of_an_ideal_solar_cell_0.5_μm_thick_by_direct_absorption_percent": 7.9}, "structure": {"cell": {"a": 8.121, "b": 4.674, "c": 8.81, "beta": 107.58}, "sites": [["Rb", "1a", 0, 0, 0], ["Rb", "1e", 0.5, 0.5, 0], ["Sr", "1f", 0, 0.5, 0.5], ["Pa", "1g", 0.5, 0, 0.5], ["Te", "2m", 0.2575, 0, 0.709], ["Te", "2n", 0.2813, 0.5, 0.295]], "relaxed_in": "r²SCAN+rVV10", "starting_structure": "a calculated one from the Alexandria database"}, "ground_state": {"method": "r²SCAN+rVV10", "program": "dft", "energy_above_hull_meV_per_atom": 1, "magnetic_order": "antiferromagnetic"}, "notes_on_the_results": {"notes": ["Every transition is moved up by 1.25 eV, which makes the least direct gap 2.08 eV, as in HSE06. That is also its band gap.", "The transition across r²SCAN+rVV10's least direct gap is forbidden or nearly so: its Kane energy 2|p|²/m is under 0.01 eV. The first transition at that point whose mean Kane energy is 1 eV or more lies 2.17 eV higher.", "Direct absorption that is under 1 per μm, but can still matter in a thick piece, begins at the least direct gap of 2.08 eV.", "Some polarisation reaches 1 per μm at 2.37 eV, and each has done so by 2.73 eV. But they don't all reach it at once until 3.24 eV.", "Up to 9 eV, the mean ε₂, smoothed by 0.1 eV, has peaks of 7.0 at 4.3 eV and 6.9 at 6.9 eV.", "Light of 589 nm lies above the direct gap, so the index there is the real part of a complex one, which we haven't tested and which can change fast with the wavelength. The mean index rises by 0.1105 from 656 to 486 nm, for an Abbe number of 12.6, which doesn't count, since the crystal absorbs at or near those wavelengths.", "Sunlight (AM1.5G) offers 12.9 mA/cm² above the band gap of 2.08 eV, of which a film 500 nm thick on a mirror, with no reflection at its front, absorbs 4.9. With only the radiative loss of a perfect absorber with that gap, a film's efficiency would be 7.9%. That is as uncertain as the absorption near the edge.", "The shift exceeds the gap that it corrects, so the strength of the absorption near the edge is uncertain. Where that absorption is strong, the index is uncertain too, even at long wavelengths. In a magnet one shift for all transitions is crude, and those within an ion's own shell, which colour many such crystals, are missing. With Pa, spin–orbit coupling could lower the edge by anything from almost nothing to about 1.2 eV, and no value from this spectrum is corrected for that. If p, d or f levels of Pa and Te form a band edge, spin–orbit coupling mixes them, which can brighten a weak or forbidden transition, though not one that parity forbids, and can shrink the spread between polarisations. r²SCAN+rVV10 misplaces the f levels of Pa, so the transitions from or to them are unreliable.", "The remaining notes are on the crystal's structure and ground state.", "The ground state's moments on protactinium are the spins alone, without the orbital moments that spin–orbit coupling brings. The real moments on protactinium, and their order, may be quite different, or they may vanish.", "The ground state's band edges weren't searched for again with spin–orbit coupling, so its gap with that may be too wide."]}, "run_times": {"this_property": ["HSE06 single point with band energies, 2 runs (32 atoms, 4 k-points, bands at 4 k-points, spin-polarised): 18 to 25 min each on 32 vCPUs (Intel Xeon).", "PBEsol+U single point, 2 runs (32 atoms, 3 k-points, spin-polarised): 40 s to 2.6 min each on 4 vCPUs (Intel Xeon).", "PBEsol+U single point (32 atoms, 3 k-points, spin-polarised): 2.5 min on 16 vCPUs (Intel Xeon).", "PBEsol+U search for the lowest filling of the orbitals (32 atoms, 3 k-points, spin-polarised, light settings): 10 min on 16 vCPUs (Intel Xeon).", "r²SCAN+rVV10 single point with independent-particle optics (32 atoms, 36 k-points, 280 empty bands, k·p interpolation between the k-points, spin-polarised): 81 min on 32 vCPUs (AMD EPYC).", "r²SCAN+rVV10 single point with independent-particle optics (32 atoms, 36 k-points, 1 k-point for the optics, 124 empty bands, spin-polarised): 4.2 min on 16 vCPUs (Intel Xeon).", "Together these used 71 vCPU-hours."]}}